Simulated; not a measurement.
{"formula": "Ni2IrPt", "space_group": "P4/mmm", "property": "relaxed structure and formation energy", "method": {"name": "r²SCAN", "program": "dft", "known_error": "On magnetic metals in our tests, it missed measured formation enthalpies by 0.08 eV per atom and volumes by 2% on average. Its competing phases and elements may have used any of our builds. Put on one zero, their energies agreed within 0.13 meV per atom in nine of ten, but about one magnetic run in fifty ended in another state."}, "notes": ["A learned potential took the relaxation's first steps, and DFT finished it. No distortion of lower symmetry was looked for, except any that an order of spins or orbitals brings, so the crystal may be unstable against one.", "The values with spin–orbit coupling rest on a further run, with no atom moved and the spins started along c. All the others leave it out.", "The hull is built from a list of measured and predicted phases of these elements, in the same method. Most of those were relaxed by a learned potential and then loosely by DFT, which in a few left the potential's cell as it was.", "In our tests the cohesive energies of 22 transition metals missed by 0.4 eV per atom on average, and a compound carries its elements' errors in proportion.", "The states at the Fermi level are averaged over about 0.1 eV.", "The formation energy is relative to ferromagnetic fcc Ni, fcc Ir and fcc Pt.", "Our list of phases has no other structure of this formula, so none was compared.", "r²SCAN can give a metal moments that are too large, or that the real one lacks, and can choose the wrong order."], "structure": {"cell": {"a": 2.681, "c": 7.116}, "sites": [["Ni", "2g", 0, 0, 0.2437], ["Ir", "1c", 0.5, 0.5, 0], ["Pt", "1d", 0.5, 0.5, 0.5]], "relaxed_in": "r²SCAN", "before_relaxation": {"source": "a calculated one from the Alexandria database", "space_group": "P4/mmm", "cell": {"a": 2.685, "c": 7.246}, "sites": [["Ni", "2g", 0, 0, 0.2422], ["Ir", "1c", 0.5, 0.5, 0], ["Pt", "1d", 0.5, 0.5, 0.5]]}}, "values": {"formation_energy_eV_per_atom": -0.042, "energy_above_hull_meV_per_atom": 36, "cohesive_energy_eV_per_atom": 5.57, "band_gap_eV": 0.0, "states_at_fermi_level_per_eV_per_atom": 0.76, "unenhanced_sommerfeld_coefficient_mJ_per_K2_per_mol_of_atoms": 1.8, "density_g_per_cm3": 16.39, "volume_Å3_per_atom": 12.79, "magnetic_order": "antiferromagnetic", "kind_of_order_is_decided_in_this_method": true, "net_moment_μB_per_formula_unit": 0.0, "formation_energy_with_spin_orbit_eV_per_atom": -0.045, "band_gap_with_spin_orbit_eV": 0.0, "states_at_fermi_level_with_spin_orbit_per_eV_per_atom": 0.85, "dimensions_of_bonding": 3, "is_polar": false, "nearest_neighbours_Å": {"Ni–Ir": 2.57, "Ni–Pt": 2.63}, "neighbours": {"Ni": "4 Ir at 2.57 Å, 4 Pt at 2.63 Å and 4 Ni at 2.68 Å [cuboctahedron]", "Ir": "8 Ni at 2.57 Å and 4 Ir at 2.68 Å [cuboctahedron]", "Pt": "8 Ni at 2.63 Å and 4 Pt at 2.68 Å [cuboctahedron]"}, "shortest_distances_of_other_pairs_Å": {"Ir–Pt": 3.56}, "lowest_mixture_of_other_formulas": [{"formula": "Ni3Pt", "space_group": "Pm-3m", "share_of_atoms": 0.5, "formation_energy_eV_per_atom": -0.09, "structure_is_from": "the Materials Project"}, {"formula": "NiPt", "space_group": "P4/mmm", "share_of_atoms": 0.25, "formation_energy_eV_per_atom": -0.132, "structure_is_from": "the Materials Project"}, {"formula": "Ir", "share_of_atoms": 0.25}], "energy_above_that_mixture_meV_per_atom": 36}, "run_times": {"relaxation_and_ground_state": ["The learned potential PET-OMat, first guess at the structure, which DFT may not use (4 atoms): 9 s on 4 vCPUs (AMD EPYC).", "r²SCAN single point, 14 runs: from 6 s (4 atoms, 600 k-points, light settings) to 32 s (8 atoms, 400 k-points, spin-polarised, light settings) on 4 vCPUs (AMD EPYC), summing to 3.6 min.", "r²SCAN single point, 2 runs (8 atoms, spin-polarised): 18 s (400 k-points, light settings) and 19 s (2,028 k-points) on 16 vCPUs (AMD EPYC).", "r²SCAN relaxation, 2 runs (4 atoms, 726 k-points, spin-polarised, 6 steps): 21 s each on 4 vCPUs (AMD EPYC).", "r²SCAN relaxation, 2 runs (spin-polarised, 5 steps): 12 s (8 atoms, 384 k-points) and 20 s (4 atoms, 4,056 k-points) on 16 vCPUs (AMD EPYC).", "r²SCAN single point, 2 runs (8 atoms, 300 k-points, spin-polarised, light settings): 45 s to 1.9 min each on 4 vCPUs (AMD EPYC).", "r²SCAN single point with band energies (8 atoms, 2,028 k-points, bands at 205 k-points, spin-polarised): 31 s on 16 vCPUs (AMD EPYC).", "r²SCAN single point with density of states (8 atoms, 216 k-points, 1,728-point k-mesh for the density of states, spin-polarised): 12 s on 16 vCPUs (AMD EPYC).", "r²SCAN+SOC single point with density of states (8 atoms, 216 k-points, 1,728-point k-mesh for the density of states): 29 s on 16 vCPUs (AMD EPYC).", "Together these used 66 vCPU-minutes."]}}